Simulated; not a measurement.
{"formula": "MgZn7Se8", "space_group": "F-43m", "property": "core-level shift in X-ray photoemission", "of": {"line": "Se 3d", "reference": "2H-NbSe₂, in space group 194"}, "method": {"name": "r²SCAN without spin–orbit coupling, with a core electron taken out of one atom in a supercell of 64 atoms, and the valence electrons relaxed (ΔSCF). Our own script subtracts the reference crystal's result", "program": "VASP 6.6.1, with our DFT code and pydefect 0.10.1 for a charged supercell's images", "known_error": "In our tests on 31 lines of mostly covalent crystals with a gap and no oxygen or halogen, it missed the measured shifts by 0.3 eV on average, usually too high, and by about 0.9 in diamond, AlN and ZnS, while in ionic oxides most shifts were about 1 eV too high."}, "notes": ["The hole leaves the supercell charged. The screening part includes a correction of +0.29 eV for its periodic images, with the electrons' permittivity of 6.1 that our DFT code gives in r²SCAN.", "Counted from the valence band's top, as the known error's measurements of such crystals are too, a shift tells as much of that top as of the atom's charge. Counted from the Fermi level, as most spectra are, the line would lie higher by up to that top's real distance from the conduction band. The top is r²SCAN's, whose error differs between kinds of state, so a small shift between two crystals with unlike tops may be the functional's.", "The sites of Se are numbered as the structure lists them, and a value without a site is the mean over its atoms.", "A positive shift is a higher binding energy than the reference's. The initial-state part is from the level's depth in the ground state, and the screening part is positive where the hole is screened less well than in the reference. Satellites, vibrations and surfaces are left out.", "The level's depth is from the crystal's own cell, and the screening part from two runs of the supercell with the same settings, with the hole and without. There the hole's atom is a species of its own, and the others may have softer PAW files.", "The reference was calculated at its measured structure.", "The remaining notes are on the crystal's structure and ground state.", "The gap in r²SCAN is typically 20 to 30% too narrow, by our tests."], "values": {"binding_energy_from_the_valence_band_top_eV": 53.32, "binding_energy_shift_eV": 0.22, "initial_state_part_eV": -0.63, "screening_part_eV": 0.84, "binding_energy_from_the_valence_band_top_by_site_eV": {"Se1": 53.26, "Se2": 53.37}, "binding_energy_shift_by_site_eV": {"Se1": 0.16, "Se2": 0.27}, "initial_state_part_by_site_eV": {"Se1": -0.74, "Se2": -0.51}, "screening_part_by_site_eV": {"Se1": 0.9, "Se2": 0.79}, "counted_from": "the valence band's top", "reference_counted_from": "the Fermi level"}, "structure": {"cell": {"a": 11.402}, "sites": [["Mg", "4a", 0, 0, 0], ["Zn", "4b", 0.5, 0.5, 0.5], ["Zn", "24g", 0, 0.25, 0.25], ["Se", "16e", 0.128, 0.128, 0.128], ["Se", "16e", 0.6251, 0.6251, 0.6251]], "relaxed_in": "r²SCAN", "starting_structure": "an ordered model of a disordered alloy, made by putting other elements into a structure from the Materials Project or the Crystallography Open Database and relaxing it with the learned potential PET-OMat"}, "ground_state": {"method": "r²SCAN", "program": "our DFT code", "energy_above_hull_meV_per_atom": 9, "magnetic_order": "none"}, "run_times": {"this_property": ["Our DFT code, r²SCAN DFPT permittivity and Born charges with their ground state (16 atoms, 4×4×4 k-mesh, further k-points of its own for the field's response): 38 s on 16 vCPUs (AMD EPYC).", "pydefect, image-charge correction: 2 s on 4 vCPUs (AMD EPYC).", "Its runs, timed or not, include those on its reference."]}}